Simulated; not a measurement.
{"formula": "Zn2ZrF8", "space_group": "C2/m", "property": "refractive index and optical absorption", "method": {"name": "r²SCAN by independent particles, moved to HSE06's gap, without excitons, local fields, phonons or spin–orbit coupling", "program": "dft", "known_error": "In our tests on 54 crystals with direct gaps over 1.2 eV, it missed the refractive index measured below the gap by 3% on average, while Abbe numbers were about a quarter too high, and absorption near the edge was often only half the measured."}, "notes": ["The onsets rest on HSE06's gap, which is too narrow in such halides, and leave out excitons, which lower a real edge and so take back part of that error. In our tests on five, that gap lay from 1.5 eV under the measured edge of absorption to 0.3 above it.", "The remaining notes are on the crystal's structure and ground state.", "The gap of a halide in r²SCAN is typically 25 to 35% too narrow, by our tests."], "values": {"refractive_index_at_long_wavelengths": 1.52, "electronic_permittivity": 2.31, "refractive_index_at_589_nm": 1.53, "refractive_index_at_589_nm_by_polarisation": {"nearly perpendicular to the ab plane": 1.51, "along b": 1.54, "at 3° from a": 1.54}, "birefringence_at_long_wavelengths": 0.025, "birefringence_at_589_nm": 0.026, "abbe_number": 79, "onset_of_direct_absorption_at_1_per_μm_eV": 7.74, "onset_above_band_gap_eV": 0.67, "onset_of_direct_absorption_at_10_per_μm_eV": 8.27, "direct_absorption_at_589_nm_per_μm": 0, "efficiency_of_an_ideal_solar_cell_0.5_μm_thick_by_direct_absorption_percent": 0.0}, "structure": {"cell": {"a": 9.373, "b": 6.984, "c": 4.269, "beta": 93.48}, "sites": [["Zn", "4i", 0.3813, 0, 0.7248], ["Zr", "2a", 0, 0, 0], ["F", "4i", 0.1735, 0, 0.7431], ["F", "4i", 0.4041, 0, 0.2419], ["F", "8j", 0.1009, 0.2109, 0.2482]], "relaxed_in": "r²SCAN", "starting_structure": "a calculated one from the Alexandria database"}, "ground_state": {"method": "r²SCAN", "program": "dft", "energy_above_hull_meV_per_atom": 71, "magnetic_order": "none"}, "notes_on_the_results": {"notes": ["Every transition is moved up by 1.76 eV, which makes the least direct gap 7.40 eV, as in HSE06. The band gap in HSE06 is 7.07 eV, and without phonons nothing is absorbed between the two.", "The transition across r²SCAN's least direct gap, at Γ, is forbidden or nearly so: its Kane energy 2|p|²/m is under 0.01 eV. The first transition at that point whose mean Kane energy is 1 eV or more lies 1.33 eV higher.", "Direct absorption that is under 1 per μm, but can still matter in a thick piece, begins at the least direct gap of 7.40 eV.", "Some polarisation reaches 1 per μm at 7.73 eV, and at 7.82 eV all of them do, a spread of 0.09 eV. The first polarisation lies along b and the last at 3° from c, 90° apart.", "Up to 14 eV, the mean ε₂, smoothed by 0.1 eV, has peaks of 0.68 at 8.4 eV, 3.1 at 9.9 eV and 1.9 at 12.1 eV."]}, "run_times": {"this_property": ["HSE06 single point with band energies (11 atoms, 45 k-points, bands at 9 k-points): 11 s on 16 vCPUs (AMD EPYC).", "r²SCAN single point with independent-particle optics (11 atoms, 120 k-points, 60-point k-mesh for the optics, 85 bands, k·p interpolation between the k-points): 36 s on 4 vCPUs (AMD EPYC).", "r²SCAN single point with independent-particle optics (11 atoms, 120 k-points, 1 k-point for the optics, 28 empty bands): 12 s on 4 vCPUs (AMD EPYC).", "Together these used 6.1 vCPU-minutes."]}}